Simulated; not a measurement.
{"title": "Selective deposition: MoOF₄ [tetrafluorooxomolybdenum] on a layer of the inhibitor SiMe₃(NMe₂) [(dimethylamino)trimethylsilane] on bare Mo(110)", "layer": {"each_molecule_binds_by": "SiMe₃(NMe₂) → SiC₅H₁₄N* + ½ H₂", "molecules_in_the_full_cell": 3, "molecules_per_nm2": 2.0, "note": "The layer is taken as given here, whether or not it would form and last at a process's temperature."}, "notation": "A star marks what is bound to the surface, and an inhibitor's group is written as its formula in square brackets.", "series": [{"series": "Selective deposition: MoOF₄ [tetrafluorooxomolybdenum] on a layer of SiMe₃(NMe₂) [(dimethylamino)trimethylsilane] on each surface", "what_changes": "the surface"}, {"series": "Selective deposition: each precursor on a layer of SiMe₃(NMe₂) [(dimethylamino)trimethylsilane] on bare Mo(110)", "what_changes": "the precursor"}, {"series": "Selective deposition: MoOF₄ [tetrafluorooxomolybdenum] on a layer of each inhibitor on bare Mo(110)", "what_changes": "the inhibitor"}], "method": {"slab": "The slab was cut from the bulk crystal, with 4 atomic layers. The lowest 2 are held at the bulk's places. Its pattern was then repeated in a wider cell. Learned potentials proposed the layer's packing. For this record DFT relaxed all but the 44 held atoms of the slab's 151 (Mo₈₈Si₃C₁₅H₄₂N₃), in a periodic cell of 12.96 by 13.34 Å at 117° (1.54 nm²) that is 25 Å high. Those atoms and that height are the full layer's.", "dft": "Plane-wave PAW DFT, with a cutoff of 570 eV (around which the plane waves fade out), a 2×2 mesh of k-points shifted from Γ by 0.5 and 0.5 of a step, Gaussian smearing of 0.2 eV and a dipole correction. Each gas is one molecule in a box, at the same cutoff. Structures were converged on r²SCAN+rVV10's own forces, to 0.05 eV/Å, or at worst 0.1, unless a doubt says otherwise, by our optimiser, in which a learned potential only chooses the next point. Each energy is then a single point with a search for lower electronic states, magnetic ones included. The values in optB88-vdW and rev-vdW-DF2 are such single points on r²SCAN+rVV10's structures, and not those methods' own minima or saddles.", "search": "The structures were proposed by the potential PET-MAD (PET-MAD-S 1.6, learned from r²SCAN without spin), with D3(BJ) added. For binding, the whole precursor was dropped on the layer from up to 32 starts, and the lowest were briefly annealed with the layer. A reaction's own start counts as bound too, unless the potential's way in to it has a hump that would hinder it. A lower start behind such a hump is noted, or listed as a reaction if it binds by over 1.8 eV. Each search's energies count from the lowest, in DFT, of a few forms of the layer alone, among them any lower one that it had itself made. These reactions were searched, unless a note says otherwise: the sort that is fastest on the clean face and up to two others, at the roomiest places that the layer leaves, and the likeliest of a few sorts of attack on the inhibitor. For each, the precursor was lowered into the layer from up to 32 starts, held with its bonds half made, and annealed. The lowest structures were climbed to saddles, or scanned along those bonds. Where the top was low, the precursor was also drawn back out by stages, to look for a higher point on its way in. DFT then converged the best path's top and its products, but didn't follow the path between them. A saddle has a negative curvature in DFT along the reacting bonds, and may have soft unstable motions besides. Where none was reached, the top is a structure that springs held, without the springs' energy, which can lie above or below the true saddle. Where the way in has a top too, the values are for the one whose free energy at 500 K is estimated to be higher, and each rate takes whichever is higher by its own method and temperature. A second learned potential also annealed some of the best structures, and its structure is used where DFT found that clearly lower. A lower pose or path, or another reaction altogether, may exist.", "states": "All of these are r²SCAN+rVV10's, unless a key names another method. An atom's number is its place in the cell, and a bonded neighbour is any atom within about 1.3 times the sum of the covalent radii, which at a saddle can be a mere contact. Energies count from the surface before the step, with any arriving gas far away. Atoms' moments are Hirshfeld's. The dipole is the whole cell's, and is positive where its positive end is on top. The room above a site is the mean distance to the inhibitors' nearest heavy atom from points 1.5, 3 and 4.5 Å above it, each counted up to 6 Å. Positions are those of the precursor and the atoms that hold it, with the vacuum along +z.", "rates": "Rates are by transition-state theory, from each named method's energies on r²SCAN+rVV10's structures, with a value for each temperature. The spread is the range of the methods' logarithms. rev-vdW-DF2 and optB88-vdW are close kin, so their agreement shows little. Gases are ideal, with their translation, rigid rotation, symmetry number and spin. Vibrations from the clean face are r²SCAN+rVV10's harmonic ones for the same sort of state without the inhibitor, so they leave out any entropy that crowding takes. Estimated vibrations come from a rule of ours, which turns a gas's rigid motions into soft vibrations and is fitted to calculated ones, so their prefactors are only typical ones. On 919 calculated states, most of them outside that fit, it misses the free energy's thermal part by 12% on average (about 13-fold in a rate at 280 °C), and by far more with bulky ligands, so it's shifted to match a like calculated state where there is one. Every site is taken to cover 0.2 nm², to match the calculated one, to ignore its neighbours and to trap each molecule that strikes it while it's empty. Desorption follows from that by detailed balance. “At once” marks a constant over kT/h, about 10¹³ s⁻¹, where this theory fails and no spread is given. A reaction's rate is how fast an unreacted site is converted for good, if that were its only reaction. A product can fall back until its by-product leaves, or until a further step uses it up, which is assumed to take a second. Only the time that a site spends unreacted is counted, so a rate can exceed that step's. A reaction with no barrier, whose product lies below the bound molecule, is taken straight from the gas, with no wait as that molecule, so its rate is an upper limit. The rate includes the wait for a molecule, so it can't exceed the collisions, and methods that all reach that limit may still differ on the barrier. Tunnelling, other conformers and a weakly bound molecule's free gliding are left out, so the spread isn't the whole error. These are single steps on an ideal face, and not rates of growth."}, "known_errors": ["This method's transition states missed our check against measurements: r²SCAN+rVV10 put 18 of 19, mostly of small molecules on silicon and metals, lower against the gas than experiments do, and was off by 0.38 eV on average (76% of their mean size, or 3.7 decades in a rate at 250 °C), and rev-vdW-DF2 by 0.30 eV (59%). A second check judged r²SCAN+rVV10's mean errors by pass marks that we fixed beforehand. Its measurements are mostly of small molecules, and its desorptions mostly of weakly bound ones, near 200 K. The 55 free-energy barriers to desorption from metals were 22% off, mostly too high, which passes, but is no better than guessing one value for all (rev-vdW-DF2 was 30% off, mostly too low, and misses). Without Au and Ag r²SCAN+rVV10's error is 32%, which would miss. The 31 on bare oxides and graphite were 18% off, which passes (rev-vdW-DF2 was 29% off, and misses). The 20 prefactors of desorption were 1.5 decades off, mostly too high, which only just passes, but is no better than guessing one value for all. The 16 free-energy barriers to a first reaction on metals were 26% off, mostly too low, which misses (rev-vdW-DF2 was 26% off, mostly too low, and misses). The 14 free-energy barriers to a layer's decomposition on metals were 51% off, mostly too high, which misses, and is no better than guessing one value for all (rev-vdW-DF2 was 50% off, and misses). The worst was four times too high, in a perfect layer that left its fragments no free site, and 3 more layers gave no value. The 10 chances that a precursor reacts at a collision were 4.2 decades off, too high in 8, which misses, and is no better than guessing one value for all (rev-vdW-DF2 was 4.0 decades off, too high in 8, and misses). About half of those references are our estimates from the dose that saturates a face, whereas the calculation is for its best site. The 12 chances that H₂ or CH₄ reacts at a collision with a metal were 1.6 decades off, too high in 12, which passes (rev-vdW-DF2 was 1.0 decades off, too high in 10, and passes). The 43 full layers' densities were 27% off, which misses. On metals the outcome was right for 42 of 43 molecules that react on heating, and 18 of 27 that leave whole, which misses. Another 5 of its slowest cases hadn't ended. No rate was checked for a precursor of Mo, Ru or Hf, on a native oxide, or for any precursor on a layer.", "The layer is one packing in a small periodic cell, on an ideal slab, and a missing molecule repeats in every cell. A real layer has a range of gaps, and boundaries and dirt, and can spread aside to make room. A co-reactant can also change it, as by hydrolysing a silane's remaining ligands. So these numbers don't say whether a real film grows. No barrier in a layer has been checked against a measurement.", "Forty cases on layers were searched again, from another seed and with twice the effort. In r²SCAN+rVV10, 76 bound states moved by 0.06 eV on average (5% of the binding), and three were lower by 0.2 to 0.9 eV. 126 reactions' tops moved by 0.15 eV (13% of their mean distance from the gas's level): 12 were lower by 0.2 to 1.3 eV, and 14 higher by 0.2 to 1.0. So the fastest rate at 250 °C moved over a hundredfold on 17 of 75 faces. Both searches share their potentials and their rules for sites, and can miss the same path.", "Outside the rates, energies are electronic ones, extrapolated to no smearing, with no zero-point, thermal or entropy terms and no spin–orbit coupling. They hold for this slab and coverage, and the slab's size wasn't varied for this case.", "These are calculated steps on ideal slabs, and no forecast of whether or where a film grows, even where the methods agree. A rule that we built on such steps called 22 of 50 published cases of selective deposition rightly (44%), where always saying “no selectivity” gets 25."], "on_the_full_layer": {"the_layer_alone": {"room_above_the_roomiest_site_Å": 2.6, "work_function_eV": 2.84, "dipole_e_Å": 1.72}, "binding": {"doubts": ["Some of these results are doubtful; see the notes after them."], "value": {"quantity": "adsorption energy of the whole precursor, which is negative where it binds", "eV": {"r²SCAN+rVV10": -3.78, "optB88-vdW": -3.16, "rev-vdW-DF2": -2.96}, "agreement": "The slab's 3 methods with dispersion agree on the sign, and span 0.82 eV, or 22% of r²SCAN+rVV10's value."}, "held_by": "bonding of its Mo to the face's Mo, bonding of its O to the face's Mo and bonding of its F to the face's Mo", "shortest_distances_Å": {"its O to the face's Mo": 2.03, "its Mo to the face's Mo": 2.43}, "height_of_its_Mo_above_the_undisturbed_layer's_highest_heavy_atom_Å": -2.5, "bader_charge_of_the_bound_molecule_e": -2.18, "notes_on_the_results": {"doubts": ["The search moved inhibitors by up to 2.6 Å across the face, and the energies include that. No barrier to those moves was calculated, so the layer may block more than this shows."]}}, "reactions": [{"sort": "scission of its Mo–F bond", "equation": "MoOF₄ → MoOF₃* + F*", "outcome": "DFT converged a saddle, which in the learned potential leads from the whole precursor to the products.", "doubts": ["Some of these results are doubtful; see the notes after them."], "values": [{"quantity": "energy of the saddle, from the layer and the gas apart", "eV": {"r²SCAN+rVV10": -3.65, "optB88-vdW": -3.09, "rev-vdW-DF2": -2.92}, "agreement": "The slab's 3 methods with dispersion agree on the sign, and span 0.73 eV, or 20% of r²SCAN+rVV10's value."}, {"quantity": "barrier, from the bound precursor to the saddle", "eV": {"r²SCAN+rVV10": 0.13, "optB88-vdW": 0.07, "rev-vdW-DF2": 0.04}, "agreement": "The slab's 3 methods with dispersion span 0.09 eV, or 69% of r²SCAN+rVV10's value."}, {"quantity": "reaction energy with all the products on the surface, from the layer and the gas apart", "eV": {"r²SCAN+rVV10": -3.8, "optB88-vdW": -3.18, "rev-vdW-DF2": -3.03}, "agreement": "The slab's 3 methods with dispersion agree on the sign, and span 0.77 eV, or 20% of r²SCAN+rVV10's value."}], "states": [{"state": "the reaction's top", "energy_eV": -3.65, "lengths_Å": {"Mo152–F154": 2.62, "Mo152–Mo77": 3.11, "F154–Mo78": 2.19}, "height_of_its_Mo_above_the_undisturbed_layer's_highest_heavy_atom_Å": -2.6, "bonded_neighbours_Å": {"Mo77": "O153 2.05, 11 Mo at 2.62 to 3.19", "Mo78": "O153 2.18, F154 2.19, 11 Mo at 2.51 to 3.19", "Mo152": "F157 1.90, F155 1.96, F156 2.04, O153 2.06, Mo78 2.51, Mo73 2.56, Mo77 3.11", "F154": "Mo78 2.19, Mo83 2.23"}, "bader_charges_e": {"Mo77": 0.28, "Mo78": 0.43, "Mo152": 1.64, "F154": -0.76}, "work_function_eV": 3.15, "dipole_e_Å": 1.44}, {"state": "the products on the surface", "energy_eV": -3.8, "lengths_Å": {"Mo152–F154": 3.27, "Mo152–Mo77": 2.65, "F154–Mo78": 2.1}, "height_of_its_Mo_above_the_undisturbed_layer's_highest_heavy_atom_Å": -2.8, "bonded_neighbours_Å": {"Mo77": "O153 2.12, F155 2.38, 11 Mo at 2.65 to 3.24", "Mo78": "F154 2.10, O153 2.17, 11 Mo at 2.54 to 3.20", "Mo152": "F157 1.92, F155 2.02, F156 2.04, O153 2.12, Mo73 2.51, Mo78 2.54, Mo77 2.65, Mo72 3.44", "F154": "Mo78 2.10, Mo83 2.24, Mo79 2.28"}, "bader_charges_e": {"Mo77": 0.35, "Mo78": 0.54, "Mo152": 1.4, "F154": -0.74}, "moments_muB": {"cell": 0.28, "Mo77": -0.02, "Mo78": -0.03, "Mo152": 0.25, "F154": 0.0}, "work_function_eV": 3.1, "dipole_e_Å": 1.48}], "positions_Å": {"the reaction's top": "Mo73 1.05 8.00 12.83; Mo77 -1.06 10.32 12.59; Mo78 -1.62 7.49 12.61; Mo82 -3.78 9.68 12.63; Mo83 -4.26 6.88 12.65; Mo152 -0.57 8.17 14.79; O153 -2.14 9.16 13.90; F154 -2.80 6.87 14.34; F155 -0.44 9.93 15.64; F156 1.46 8.33 14.94; F157 -0.39 6.68 15.95"}, "notes_on_the_results": {"doubts": ["The search moved inhibitors by up to 2.8 Å across the face, and the energies include that. No barrier to those moves was calculated, so the layer may block more than this shows."]}}], "not_searched": ["No further reaction was searched, since in the learned potential the precursor reacts freely with the face itself."], "note_on_the_rates": "The bound precursor hardly leaves at these temperatures, so its metal is taken up however slowly it then reacts.", "rates": {"celsius": [250, 400, 550], "gas_pressure_Pa": 10, "log10_collisions_with_a_site_per_second": [4.2, 4.2, 4.1], "the_whole_molecule": {"vibrations": "estimated", "entropy_of_adsorption_J_per_mol_K_at_400_C_and_1_bar": -177, "desorption": {"log10_prefactor_per_second_at_400_C": 17.2, "arrhenius_activation_energy_eV_at_400_C": {"r²SCAN+rVV10": 3.67, "rev-vdW-DF2": 2.84, "optB88-vdW": 3.05}, "log10_rate_constant_per_second": {"r²SCAN+rVV10": [-18.2, -10.3, -5.3], "rev-vdW-DF2": [-10.2, -4.1, -0.2], "optB88-vdW": [-12.2, -5.6, -1.5], "spread": [8.0, 6.2, 5.1]}}, "log10_share_of_sites_taken_if_it_did_not_react": {"r²SCAN+rVV10": [0.0, 0.0, 0.0], "rev-vdW-DF2": [0.0, 0.0, 0.0], "optB88-vdW": [0.0, 0.0, 0.0], "spread": [0.0, 0.0, 0.0]}}, "reactions": [{"equation": "MoOF₄ → MoOF₃* + F*", "note": "By r²SCAN+rVV10 at 250 °C its product mostly falls back, so its rate rests on the assumed further step, and would be higher if that is quicker.", "vibrations": "from the clean face and estimated", "over_its_transition_state_from_the_bound_molecule": {"log10_prefactor_per_second_at_400_C": 13.2, "arrhenius_activation_energy_eV_at_400_C": {"r²SCAN+rVV10": 0.19, "rev-vdW-DF2": 0.1, "optB88-vdW": 0.13}, "log10_rate_constant_per_second": {"r²SCAN+rVV10": [11.4, 11.8, 12.1], "rev-vdW-DF2": [12.3, 12.5, 12.7], "optB88-vdW": [12.0, 12.3, 12.5], "spread": [0.9, 0.7, 0.6]}}, "log10_reverse_rate_constant_per_second": {"r²SCAN+rVV10": [11.2, 11.6, 11.9], "rev-vdW-DF2": [11.6, 12.0, 12.2], "optB88-vdW": [11.9, 12.2, 12.4], "spread": [0.7, 0.6, 0.5]}, "log10_rate_of_first_reaching_its_product_per_site_per_second": {"r²SCAN+rVV10": [4.2, 4.2, 4.1], "rev-vdW-DF2": [4.2, 4.2, 4.1], "optB88-vdW": [4.2, 4.2, 4.1], "spread": [0.0, 0.0, 0.0]}, "log10_rate_per_site_per_second": {"r²SCAN+rVV10": [0.2, 0.2, 0.1], "rev-vdW-DF2": [0.7, 0.6, 0.5], "optB88-vdW": [0.1, 0.1, 0.1], "spread": [0.6, 0.5, 0.4]}}]}}, "on_the_layer_with_one_molecule_missing": {"the_layer_alone": {"room_above_the_roomiest_site_Å": 4.4, "work_function_eV": 3.23, "dipole_e_Å": 1.4}, "binding": {"value": {"quantity": "adsorption energy of the whole precursor, which is negative where it binds", "eV": {"r²SCAN+rVV10": -4.46, "optB88-vdW": -3.95, "rev-vdW-DF2": -3.82}, "agreement": "The slab's 3 methods with dispersion agree on the sign, and span 0.64 eV, or 14% of r²SCAN+rVV10's value."}, "held_by": "bonding of its Mo to the face's Mo, bonding of its O to the face's Mo and bonding of its F to the face's Mo", "shortest_distances_Å": {"its O to the face's Mo": 2.1, "its Mo to the face's Mo": 2.47}, "height_of_its_Mo_above_the_undisturbed_layer's_highest_heavy_atom_Å": -2.8, "bader_charge_of_the_bound_molecule_e": -2.35, "notes": ["In rev-vdW-DF2 the atoms' moments differ much from r²SCAN+rVV10's in the bound precursor."]}, "reactions": [{"sort": "scission of its Mo–F bond", "equation": "MoOF₄ → MoOF₃* + F*", "outcome": "No barrier to the change of bonds was calculated, since in the learned potential this path's top lay over 0.4 eV under the gas, and the precursor didn't stay whole at its start.", "values": [{"quantity": "reaction energy with all the products on the surface, from the layer and the gas apart", "eV": {"r²SCAN+rVV10": -4.68, "optB88-vdW": -4.17, "rev-vdW-DF2": -4.03}, "agreement": "The slab's 3 methods with dispersion agree on the sign, and span 0.65 eV, or 14% of r²SCAN+rVV10's value."}], "states": [{"state": "the products on the surface", "energy_eV": -4.68, "lengths_Å": {"Mo131–F133": 3.91, "Mo131–Mo73": 2.94, "F133–Mo78": 2.17}, "height_of_its_Mo_above_the_undisturbed_layer's_highest_heavy_atom_Å": -2.8, "bonded_neighbours_Å": {"Mo73": "O132 2.14, F133 2.46, 11 Mo at 2.69 to 3.34", "Mo78": "F133 2.17, C90 2.40, 10 Mo at 2.64 to 3.17", "Mo131": "F136 1.92, F134 2.04, F135 2.23, O132 1.93, Mo70 2.42, Mo74 2.62, Mo73 2.94, Mo69 3.41", "F133": "Mo78 2.17, Mo77 2.28, Mo73 2.46"}, "bader_charges_e": {"Mo73": 0.39, "Mo78": 0.38, "Mo131": 1.46, "F133": -0.76}, "moments_muB": {"cell": 0.52, "Mo73": 0.03, "Mo78": 0.0, "Mo131": 0.41, "F133": 0.0}, "work_function_eV": 3.42, "dipole_e_Å": 1.22}], "positions_Å": {"the products on the surface": "Mo67 6.13 6.53 12.65; Mo69 3.76 8.72 12.70; Mo70 3.54 5.79 12.58; Mo73 1.14 8.12 12.67; Mo74 0.78 5.44 12.71; Mo77 -1.08 10.26 12.54; Mo78 -1.57 7.56 12.64; Mo131 2.34 6.29 14.63; O132 2.53 8.18 14.30; F133 -0.67 8.76 14.21; F134 0.47 5.54 14.89; F135 4.56 6.41 14.44; F136 2.75 5.08 16.07"}}, {"sort": "the reaction of a pose as DFT relaxed it", "equation": "MoOF₄ → its products* (Mo–F parted)", "outcome": "A pose that the learned potential had reached from the gas, with springs keeping the precursor whole, reacted as DFT relaxed it. No barrier before that pose was searched for.", "values": [{"quantity": "reaction energy with all the products on the surface, from the layer and the gas apart", "eV": {"r²SCAN+rVV10": -4.62, "optB88-vdW": -4.14, "rev-vdW-DF2": -3.99}, "agreement": "The slab's 3 methods with dispersion agree on the sign, and span 0.63 eV, or 14% of r²SCAN+rVV10's value."}], "states": [{"state": "the products on the surface", "energy_eV": -4.62, "height_of_its_Mo_above_the_undisturbed_layer's_highest_heavy_atom_Å": -2.6, "bonded_neighbours_Å": {"Mo131": "F134 1.90, F135 1.99, F133 2.01, O132 1.97, Mo68 2.44, Mo69 2.72, Mo72 2.83"}, "bader_charges_e": {"Mo131": 1.58}, "work_function_eV": 3.49, "dipole_e_Å": 1.16}]}], "not_searched": ["No further reaction was searched, since in the learned potential the precursor reacts freely with the face itself."], "note_on_the_rates": "The bound precursor hardly leaves at these temperatures, so its metal is taken up however slowly it then reacts.", "rates": {"celsius": [250, 400, 550], "gas_pressure_Pa": 10, "log10_collisions_with_a_site_per_second": [4.2, 4.2, 4.1], "the_whole_molecule": {"vibrations": "estimated", "entropy_of_adsorption_J_per_mol_K_at_400_C_and_1_bar": -177, "desorption": {"log10_prefactor_per_second_at_400_C": 17.2, "arrhenius_activation_energy_eV_at_400_C": {"r²SCAN+rVV10": 4.35, "rev-vdW-DF2": 3.7, "optB88-vdW": 3.84}, "log10_rate_constant_per_second": {"r²SCAN+rVV10": [-24.7, -15.4, -9.5], "rev-vdW-DF2": [-18.5, -10.5, -5.5], "optB88-vdW": [-19.8, -11.5, -6.3], "spread": [6.2, 4.9, 4.0]}}, "log10_share_of_sites_taken_if_it_did_not_react": {"r²SCAN+rVV10": [0.0, 0.0, 0.0], "rev-vdW-DF2": [0.0, 0.0, 0.0], "optB88-vdW": [0.0, 0.0, 0.0], "spread": [0.0, 0.0, 0.0]}}, "reactions": [{"equation": "MoOF₄ → MoOF₃* + F*", "note": "No barrier was found on the path to its product, so its rate is an upper limit.", "vibrations": "from the clean face and estimated", "log10_chance_that_a_colliding_molecule_reacts_before_it_leaves": {"r²SCAN+rVV10": [0.0, 0.0, 0.0], "rev-vdW-DF2": [0.0, 0.0, 0.0], "optB88-vdW": [0.0, 0.0, 0.0], "spread": [0.0, 0.0, 0.0]}, "log10_rate_per_site_per_second_if_it_were_the_only_reaction": {"r²SCAN+rVV10": [4.2, 4.2, 4.1], "rev-vdW-DF2": [4.2, 4.2, 4.1], "optB88-vdW": [4.2, 4.2, 4.1], "spread": [0.0, 0.0, 0.0]}}, {"equation": "MoOF₄ → its products* (Mo–F parted)", "note": "No barrier was found on the path to its product, so its rate is an upper limit.", "vibrations": "estimated", "log10_rate_per_site_per_second_if_it_were_the_only_reaction": {"r²SCAN+rVV10": [4.2, 4.2, 4.1], "rev-vdW-DF2": [4.2, 4.2, 4.1], "optB88-vdW": [4.2, 4.2, 4.1], "spread": [0.0, 0.0, 0.0]}}]}}, "run_times": ["annealing of the layer with the learned potential PET-MAD and D3(BJ), 2 runs (130 to 151 atoms): 316 to 1,218 s each on 16 vCPUs (AMD EPYC, Intel Xeon).", "search for the precursor's poses on the layer with the learned potential PET-MAD and D3(BJ), 2 runs (136 to 157 atoms): 533 to 665 s each on 16 vCPUs (AMD EPYC).", "search for the precursor's reaction in the layer with the learned potential PET-MAD and D3(BJ), 2 runs (136 to 157 atoms): 3,548 to 3,734 s each on 16 vCPUs (AMD EPYC).", "r²SCAN+rVV10 relaxation of a molecule in the DFT code, with the learned potential PET-MAD choosing the steps (6 atoms): 30 s on 8 vCPUs (AMD EPYC).", "r²SCAN+rVV10 single point of a molecule in the DFT code, with a search for lower electronic states (6 atoms): 47 s on 8 vCPUs (AMD EPYC).", "r²SCAN+rVV10 relaxation, with the learned potential PET-MAD choosing the steps, 10 runs (130 to 157 atoms): 67 to 1,084 s each on 16 vCPUs (AMD EPYC, Intel Xeon).", "anneals by molecular dynamics, and relaxations with a learned potential, and not DFT, 3 runs (136 to 157 atoms): 126 to 162 s each on one shared H100.", "r²SCAN+rVV10 single point, with a search for lower electronic states, 8 runs (130 to 157 atoms): 1,098 to 4,659 s each on 16 vCPUs (AMD EPYC, Intel Xeon).", "r²SCAN+rVV10 relaxation, with the learned potential PET-MAD choosing the steps, 2 runs (136 to 157 atoms): 678 to 744 s each on 32 vCPUs (AMD EPYC).", "r²SCAN+rVV10 single point, with a search for lower electronic states, 2 runs (136 to 157 atoms): 345 to 419 s each on 32 vCPUs (AMD EPYC).", "r²SCAN+rVV10 search for a saddle in the DFT code, with the learned potential PET-MAD choosing the steps (157 atoms): 395 s on 16 vCPUs (AMD EPYC).", "rev-vdW-DF2 single point, with a search for lower electronic states, 4 runs (130 to 157 atoms): 532 to 931 s each on 16 vCPUs (AMD EPYC).", "optB88-vdW single point, with a search for lower electronic states, 4 runs (130 to 157 atoms): 646 to 1,183 s each on 16 vCPUs (AMD EPYC, Intel Xeon).", "rev-vdW-DF2 single point of a molecule in the DFT code, with a search for lower electronic states (6 atoms): 29 s on 8 vCPUs (AMD EPYC).", "optB88-vdW single point of a molecule in the DFT code, with a search for lower electronic states (6 atoms): 25 s on 8 vCPUs (AMD EPYC).", "rev-vdW-DF2 single point, with a search for lower electronic states, 4 runs (136 to 157 atoms): 213 to 635 s each on 32 vCPUs (AMD EPYC, Intel Xeon).", "optB88-vdW single point, with a search for lower electronic states, 4 runs (136 to 157 atoms): 444 to 719 s each on 32 vCPUs (AMD EPYC, Intel Xeon)."]}